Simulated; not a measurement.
{"formula": "CdZnTiO4", "space_group": "Cmcm", "property": "effective masses", "method": {"name": "r²SCAN without spin–orbit coupling or phonons, as the bare bands' conductivity masses, averaged over each edge's carriers at 300 K", "program": "The DFT code and BoltzTraP2 26.3.1", "known_error": "In our tests against HSE06 with spin–orbit coupling, r²SCAN's mean masses were 8% off for the electrons of 12 semiconductors and 13% off for the holes of nine, which were mostly too light."}, "notes": ["A carrier's mass is the harmonic mean over directions.", "The distance to the next band is the least at one k-point, among the states within 0.1 eV of the edge.", "Coordinates of k are in the reciprocal axes of the conventional cell.", "The remaining notes are on the crystal's structure and ground state.", "In a wide-gap oxide of Ti, V, Nb, Ta, Mo or W, the gap in r²SCAN is typically 0 to 15% below the measured edge of absorption, by our tests."], "structure": {"cell": {"a": 6.087, "b": 9.168, "c": 6.446}, "sites": [["Cd", "4a", 0, 0, 0], ["Zn", "4c", 0, 0.342, 0.25], ["Ti", "4c", 0, 0.6428, 0.25], ["O", "8f", 0, 0.2492, 0.5148], ["O", "8g", 0.2273, 0.5098, 0.25]], "relaxed_in": "r²SCAN", "starting_structure": "a calculated one from the Alexandria database"}, "values": {"electron_mass_mₑ": 0.63, "electron_masses_by_direction_mₑ": {"along c": 0.56, "along a": 0.65, "along b": 0.71}, "electron_density_of_states_mass_mₑ": 0.63, "effective_density_of_conduction_states_at_300_K_per_cm3": 1.3e+19, "conduction_bottom_at": "Γ", "distance_to_the_next_conduction_band_eV": 0.82, "hole_mass_mₑ": 1.8, "hole_masses_by_direction_mₑ": {"along a": 1.1, "along c": 2.2, "along b": 3.0}, "hole_density_of_states_mass_mₑ": 1.9, "effective_density_of_valence_states_at_300_K_per_cm3": 6.4e+19, "valence_top_at": "zone-boundary point k = (0, 1, 0)", "distance_to_the_next_valence_band_eV": 0.04}, "ground_state": {"method": "r²SCAN", "program": "dft", "energy_above_hull_meV_per_atom": 83, "magnetic_order": "none"}, "run_times": {"this_property": ["r²SCAN single point with band energies (14 atoms, 48 k-points, bands at 60 k-points): 18 s on 4 vCPUs (Intel Xeon).", "r²SCAN single point with band energies, 4 runs (14 atoms, 48 k-points): from 5 s (bands at 211 k-points) to 19 s (bands at 181 k-points) on 16 vCPUs, summing to 49 s.", "BoltzTraP2, band interpolation and Boltzmann transport (14 atoms, 4 bands, 412 irreducible k-points): 4 s on 4 vCPUs (Intel Xeon).", "Together these used 15 vCPU-minutes."]}}